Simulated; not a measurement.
{"formula": "MgMnF5", "space_group": "P2_1/c", "property": "magnetocrystalline anisotropy and orbital moments", "method": {"name": "r²SCAN with spin–orbit coupling, in the projected form, by second variation, without the spins' canting", "program": "dft", "known_error": "Our tests hardly cover such a crystal, and so don't give its error. r²SCAN has no unique form for spins that can tilt. On 60 random magnets with small cells, in the DFT code but with older PAW data and coarser k-meshes, the spin–orbit part in its multicollinear form, which we trust less, differed from the projected form's by a median of 21%, and had the other sign for 6."}, "notes": ["These values belong to the calculated collinear order, which may well not be the real one, and another order would have others.", "In the calculated order, spins are opposed in all of the Mn–Mn pairs at 3.87 Å and in none at 5.00 Å. The real crystal's pattern can be another.", "None of the insulators with first-row d³ or high-spin d⁵ ions that we set against measurement had a measured anisotropy over 0.3 meV per magnetic atom. Where the calculated one was larger, PBE and r²SCAN have differed by as much as a factor of two or three.", "The anisotropy is for 0 K, and includes the dipolar energy. We haven't tested the orbital moments against measurements.", "An element's sites are numbered as they come in the structure.", "The remaining notes are on the crystal's structure and ground state.", "In our tests on five chlorides and bromides, the gap in r²SCAN with a U was up to 1.5 eV too narrow. We have tested no fluoride, whose gap may be several eV too narrow.", "r²SCAN+U can choose the wrong magnetic order, or give one to a crystal that really has none."], "caution": "Some of these results are doubtful; see the notes after them.", "structure": {"cell": {"a": 4.996, "b": 9.399, "c": 7.727, "beta": 110.07}, "sites": [["Mg", "4e", 0.0246, 0.013, 0.2187], ["Mn", "4e", 0.3886, 0.24, 0.6282], ["F", "4e", 0.0881, 0.1183, 0.6225], ["F", "4e", 0.1381, 0.1111, 0.0108], ["F", "4e", 0.3049, 0.16, 0.3583], ["F", "4e", 0.3084, 0.6388, 0.3479], ["F", "4e", 0.3664, 0.6027, 0.7492]], "relaxed_in": "r²SCAN+U (U = 1.7 eV on Mn)", "starting_structure": "a calculated one from the Materials Project"}, "values": {"anisotropy_constant_MJ_per_m3": 0.97, "anisotropy_energy_meV_per_magnetic_atom": 0.51, "easy_axis": "[−0.06 0 1]", "hard_axis": "[1 0 0.24]", "direction_is_clear_of_the_known_error": null, "orbital_moments_μB": {"spins along [−0.06 0 1]": {"Mn": -0.024}, "spins along b": {"Mn": -0.007}}}, "ground_state": {"method": "r²SCAN+U", "program": "dft", "energy_above_hull_meV_per_atom": 35, "magnetic_order": "antiferromagnetic"}, "notes_on_the_results": {"notes": ["These values may be far off, even in sign, since it is an insulator whose Mn has 4 of one spin's d orbitals, and none of the other's, over 80% full.", "Spin–orbit coupling is added to the collinear state by second variation. In r²SCAN the spin moments within atomic spheres are Mn ±3.20, F5 ±0.03 μB. This calculation leaves out the U, so its moments and gap differ from the ground state's. Without spin–orbit coupling, and on a rough k-mesh, the gap is about 1.8 eV.", "The easiest direction comes out as [−0.06 0 1]. Spins along b cost 0.51 meV per magnetic atom more, and along [1 0 0.24], the hardest, 0.59. The barrier between the first two is K = 0.97 MJ/m³.", "In meV per magnetic atom, the energy along b less that along [−0.06 0 1] is made of +0.55 from spin–orbit coupling in second variation and −0.04 from the dipolar fields between the atoms (without a sample's shape). Half the change in each element's spin–orbit energy is Mg +0.00, Mn +0.59, F −0.03. That splits what two elements cause together equally between them, and would add up to the first part if second order were exact.", "Orbital moments are means over a site's atoms, projected on orthogonalised (Löwdin) atomic orbitals, in second variation, and positive where parallel to the atom's spin.", "The dipolar part is summed over the spin density of the run without spin–orbit coupling. It leaves out each atom's field on itself, taking an atom to be all the points that lie nearest to it. With touching spheres as the atoms, it would be −0.02 meV per magnetic atom, in place of −0.04.", "In its projected form, r²SCAN sees the spin density only along the direction that is being tested, so a tilt of the spins away from that direction has no exchange field. Symmetry lets the spins cant when they lie along some of these directions. The projected form leaves out the energy of that canting, which can exceed the whole anisotropy, and reverse its sign. Second variation in the multicollinear form, which includes canting but can also give an ion a false anisotropy, above all one of spin ½, would make the whole energy along b less that along [−0.06 0 1] +0.49 meV per magnetic atom, in place of +0.51.", "The finest k-mesh has 360 points, with a smearing of 0.05 eV. The directions are compared by their free energies at that smearing. The PAW data and the cutoff, of 627 eV, are the defaults of the DFT code."]}, "run_times": {"this_property": ["r²SCAN single point (28 atoms, 45 k-points, spin-polarised): 30 s on 8 vCPUs (Intel Xeon).", "NumPy and SciPy, dipolar sum over the spin density: 20 s on 8 vCPUs (Intel Xeon).", "r²SCAN single point with force-theorem magnetic anisotropy, continued from the converged state, 2 runs (28 atoms, 45 k-points, 360-point k-mesh for the non-self-consistent bands, spin-polarised): 5.0 to 8.0 min each on 8 vCPUs (Intel Xeon).", "Together these used 1.8 vCPU-hours."]}}